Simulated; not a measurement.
{"step": "acac* + O* → CH3C(O)CHC(CH2)O* + OH*", "abbreviations": {"acac": "acetylacetonate, C5H7O2"}, "face": "Rh(100)", "about": "Part of a network of reactions for the thermal atomic layer deposition of Rh on itself. The slab was cut from the crystal at rev-vdW-DF2's lattice (a = 3.811 Å), and is 7.6 Å thick, with its lowest 60% of atoms held. In rev-vdW-DF2 its surface energy is 14% above that of the lowest face that was tried, (111). In rev-vdW-DF2's tests of this slab with Cl, CO and an adatom, a finer k-mesh than the energies' moved an energy of adsorption by up to 0.01 eV (0.6%), a wider cell (where the site was the same) by 0.007 eV (0.4%), and more held layers by 0.02 eV (1.1%), where the percentages are of those energies' mean size.", "method": "Plane-wave PAW DFT in our DFT code. rev-vdW-DF2 made the structures and vibrations, from starts that learned potentials proposed, and r²SCAN+rVV10, optB88-vdW and RPBE are single points on those structures. optB88-vdW is close kin to rev-vdW-DF2, so their agreement shows little, and RPBE has no dispersion, so it binds large fragments too weakly. A star marks what is adsorbed. Each fragment is alone in its cell on a clean face, where a film that grows is crowded and rough. Energies are electronic, with no zero-point energy unless they say so. The slab is Rh80, with its lowest 48 atoms held, in a cell of 1.16 nm² by 25 Å, with a dipole correction. Its k-mesh is 2×2 shifted for structures and 3×3 for energies, which are extrapolated from a Gaussian smearing of 0.2 eV. Each energy had a search for lower electronic states. rev-vdW-DF2's also tested for a magnet, and the other methods have spin only where it found one. Wavenumbers are with the slab held still, so by the reduced mass the stretch of a bond to one of its atoms is too low, by up to about half where that atom is much the lighter. Reactants and products are each at their lowest found, and apart, from runs that aren't among those timed here. Atoms count as bonded within 1.22 times the sum of their covalent radii plus 0.1 Å, and hollows of different stacking aren't told apart.", "search": "The learned potential PET-MAD began 18 scans and 40 guesses with the bonds half made, and refined the lowest, which it also tried at 24 other places. Another learned potential climbed from 32 copies of the lowest tops. DFT tried 3 of the lowest paths, and a lower one may exist. Moves between sites and conformers are taken to be faster than the step. One calculator jumped between all these structures, which is the likely cause of any warning on its trajectory's energy.", "known_errors": ["Against 15 barriers of small molecules on Ru, Rh, Ir and NiAl, derived from measurements (three are those of functionals that match molecular beams, one of them RPBE), the mean absolute error was 0.41 eV (46% of the mean size) in rev-vdW-DF2, 0.50 (55%) in r²SCAN+rVV10, 0.35 (39%) in optB88-vdW and 0.16 (18%) in RPBE. On average rev-vdW-DF2 put the 7 from the gas 0.56 eV (77%) too low, the 5 splittings on the surface 0.29 eV (31%) too low and the 3 recombinations 0.28 eV (22%) too high. In rev-vdW-DF2, 29 differences between them of over 0.2 eV (0.87 on average) were 58% off, and 86% had the right sign. So rev-vdW-DF2 missed our pass mark (0.2 eV and 25%, with differences under 50% off and 85% right in sign). RPBE met it. Trends between faces are barely tested. No measured case had a halogen, a precursor or a large ligand, or was on Mo or a silicide.", "A random 162 steps were searched again on PET-MAD alone, about three times as hard and from another seed. In rev-vdW-DF2 its top was over 0.1 eV lower (about 14% of a typical barrier) in 24, and that much higher in 11. Only 10 of the lower ones were converged saddles that lead to the products, and those were at most 0.5 eV lower.", "As a test of the program alone, VASP made r²SCAN+rVV10 single points on the same structures for 1099 steps of smaller fragments without spin. Its barriers differed from our DFT code's by a mean 0.004 eV (0.6% of their mean size), and by at most 0.03."], "outcome": "The top is a saddle that was converged on DFT's forces, with a negative curvature along its mode. DFT relaxations from its two sides gave the structures before and after it. Those could stop at 0.05 eV/Å, so either may be a shelf and no true minimum.", "top_above_the_reactants_eV": {"rev-vdW-DF2": 0.86, "r²SCAN+rVV10": 0.91, "optB88-vdW": 0.87, "RPBE": 0.94, "range": "0.08 eV, 9% of their mean size (0.05 eV without RPBE)"}, "reaction_energy_eV": {"rev-vdW-DF2": -0.46, "r²SCAN+rVV10": -0.58, "optB88-vdW": -0.43, "RPBE": -0.2, "range": "0.38 eV, 91% of their mean size (0.15 eV without RPBE)", "signs": "agree"}, "rates": {"about": "By transition-state theory, at kT/h over the highest in free energy of the top and the two sides, with no tunnelling, diffusion or count of equivalent paths. Where two fragments meet, a constant is per site, and is to be multiplied by both coverages. The adsorbate's atoms vibrate harmonically on a rigid slab, with imaginary modes and those under 50 cm⁻¹ raised to that, which understates the entropy of what is loosely bound.", "°C": [200, 300, 400], "forward": {"rev-vdW-DF2_zero_point_change_to_the_top_eV": -0.13, "rev-vdW-DF2_prefactor_over_the_top_at_300_°C_per_s": "1.3e+12", "log10_rate_constant_per_s": {"rev-vdW-DF2": [4.3, 5.6, 6.6], "r²SCAN+rVV10": [3.8, 5.2, 6.2], "optB88-vdW": [4.2, 5.6, 6.6], "RPBE": [3.4, 4.9, 6.0], "range": [0.9, 0.7, 0.6], "range_without_RPBE": [0.5, 0.4, 0.4]}}, "backward": {"rev-vdW-DF2_zero_point_change_to_the_top_eV": -0.16, "rev-vdW-DF2_prefactor_over_the_top_at_300_°C_per_s": "2.1e+13", "log10_rate_constant_per_s": {"rev-vdW-DF2": [0.9, 3.1, 4.6], "r²SCAN+rVV10": [-0.9, 1.6, 3.4], "optB88-vdW": [1.2, 3.4, 4.9], "RPBE": [2.8, 4.6, 6.0], "range": [3.7, 3.0, 2.6], "range_without_RPBE": [2.1, 1.8, 1.5]}}}, "in_rev-vdW-DF2": {"apart": {"acac*": "C to 1 Rh (×2); O to 1 Rh (×2); C to 2 Rh", "O*": "O to 4 Rh", "CH3C(O)CHC(CH2)O*": "C to 1 Rh (×3); O to 2 Rh (×2)", "OH*": "O to 2 Rh"}, "along_the_path": {"before": {"eV_against_the_top_on_the_structures_mesh": -0.65, "parting_C10–H12_Å": 1.1, "forming_H12–O15_Å": 2.53, "bonded": "C to 1 Rh (×3); O to 1 Rh; O to 2 Rh (×2)"}, "top": {"eV_against_the_top_on_the_structures_mesh": 0.0, "parting_C10–H12_Å": 1.41, "forming_H12–O15_Å": 1.2, "bonded": "C to 1 Rh (×2); O to 1 Rh; O to 2 Rh (×2)"}, "after": {"eV_against_the_top_on_the_structures_mesh": -0.21, "parting_C10–H12_Å": 2.19, "forming_H12–O15_Å": 0.99, "bonded": "C to 1 Rh; O to 1 Rh; C to 2 Rh; O to 2 Rh (×2)"}}, "at_the_top": {"bonds_to_the_slab_Å": {"C5–Rh(s)": [2.11], "O6–Rh(s)": [2.03], "C7–Rh(s)": [2.15], "O14–Rh(s)": [2.14, 2.25], "O15–Rh(s)": [1.99, 1.99]}, "own_bonds_Å": {"C1–C5": 1.51, "C5–O6": 1.34, "C5–C7": 1.5, "C7–C9": 1.47, "C9–C10": 1.42, "C9–O14": 1.34, "H12–O15": 1.2}, "bader_charge_e": -1.36, "bader_charges_e": {"C1": 0.02, "C5": 0.56, "O6": -0.99, "C7": -0.12, "C9": 0.59, "C10": -0.15, "O14": -1.04, "O15": -0.86}, "work_function_eV": {"clean": 5.37, "with_it": 4.92}, "d_band_centre_of_the_bonded_atoms_when_clean_eV": -1.69, "largest_move_of_a_slab_atom_Å": 0.11, "wavenumbers_cm-1": "1244i 76 112 116 161 176 207 217 279 296 327 356 377 385 448 482 541 554 592 601 637 743 860 905 948 960 980 986 1143 1154 1186 1212 1235 1254 1334 1348 1406 1411 1439 2903 2934 2964 3013 3031 3104", "structure_Å": "C1 0.00 0.00 2.90; H2 -1.09 0.07 2.84; H3 0.32 0.20 3.94; H4 0.31 -1.03 2.65; C5 0.69 0.99 1.99; O6 2.02 0.87 1.95; C7 0.19 2.41 1.95; H8 0.94 3.08 2.42; C9 -1.19 2.81 2.24; C10 -1.43 3.94 3.06; H11 -0.65 4.19 3.79; H12 -1.30 5.06 2.21; H13 -2.46 4.06 3.41; O14 -2.24 2.16 1.73; O15 -1.23 6.03 1.52; Rh(s) 0.14 0.68 -0.03; Rh(s) 2.82 0.70 0.09; Rh(s) 0.17 3.36 0.02; Rh(s) -2.56 0.68 0.06; Rh(s) -2.61 3.41 0.03; Rh(s) -2.63 6.10 0.09; Rh(s) 0.17 6.08 0.10"}}, "run_times": ["a search for a fragment's poses with the learned potential PET-MAD (94 atoms): 779 s on 16 vCPUs (AMD EPYC).", "a search for a step's saddles with the learned potential PET-MAD (95 atoms): 1,969 s on 16 vCPUs (Intel Xeon).", "rev-vdW-DF2 search for a saddle and its ends in our DFT code, with the learned potential PET-MAD choosing the steps (95 atoms): 2,360 s on 16 vCPUs (AMD EPYC).", "rev-vdW-DF2 relaxation of a slab in our DFT code (80 atoms): 67 s on 16 vCPUs (Intel Xeon).", "rev-vdW-DF2 single point on a slab in our DFT code, with a search for lower electronic states, 3 runs (80 to 95 atoms): 36 to 618 s each on 16 vCPUs (AMD EPYC).", "r²SCAN+rVV10 single point on a slab in our DFT code, with a search for lower electronic states, 2 runs (80 to 95 atoms): 157 to 722 s each on 16 vCPUs (AMD EPYC, Intel Xeon).", "optB88-vdW single point on a slab in our DFT code, with a search for lower electronic states, 2 runs (80 to 95 atoms): 111 to 129 s each on 16 vCPUs (Intel Xeon).", "RPBE single point on a slab in our DFT code, with a search for lower electronic states, 2 runs (80 to 95 atoms): 110 to 153 s each on 16 vCPUs (Intel Xeon).", "searches for saddles and their ends with a learned potential, and not DFT (95 atoms): 21 s on one shared H100.", "rev-vdW-DF2 force constants of an adsorbate by finite differences in our DFT code, 3 runs (95 atoms): 720 to 1,024 s each on 16 vCPUs (AMD EPYC, Intel Xeon)."]}